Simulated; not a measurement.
{"formula": "SrPd2In2", "space_group": "C2/m", "property": "Bader charges", "method": {"name": "r²SCAN, with Bader's analysis of the density", "program": "our DFT code", "known_error": "In our tests on over 100 crystals, our DFT code's and VASP's mean charges of an element differed by 0.01 e in the median, and by about 0.3 e at most, in perchlorates, where our DFT code's match a calculation with all the electrons."}, "notes": ["A Bader charge is not an oxidation state: in a salt it's usually smaller, and in an alloy it also counts how the atoms share the space.", "Our own script averages the atoms' charges, and gives any maximum of the density on a bond between two like atoms of a non-metal or metalloid to those atoms.", "Electrons between the atoms, as in an electride, count as an atom's unless the density has a maximum there."], "caution": "The crystal's structure or ground state is in some doubt; see the notes after the results.", "structure": {"cell": {"a": 6.676, "b": 7.176, "c": 5.702, "beta": 118.66}, "sites": [["Sr", "2a", 0, 0, 0], ["Pd", "4h", 0, 0.2054, 0.5], ["In", "4i", 0.3823, 0, 0.7022]], "relaxed_in": "r²SCAN", "starting_structure": "a calculated one from the Alexandria database"}, "values": {"mean_charges_e": {"Sr": 1.43, "Pd": -0.85, "In": 0.13}, "mean_basin_volumes_Å3": {"Sr": 20.4, "Pd": 25.0, "In": 24.8}}, "ground_state": {"method": "r²SCAN", "program": "our DFT code", "energy_above_hull_meV_per_atom": 56, "magnetic_order": "none"}, "notes_on_the_results": {"notes": ["The remaining notes are on the crystal's structure and ground state.", "Another structure of this formula, one from Alexandria in space group P4/nmm, lies 32 meV per atom below the crystal."]}, "run_times": {"this_property": ["Our DFT code, r²SCAN single point with Bader charges (5 atoms, 800 k-points): 40 s on 4 vCPUs (Intel Xeon)."]}}